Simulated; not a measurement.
{"formula": "KAgCoCl6", "space_group": "C2", "property": "refractive index and optical absorption", "method": {"name": "r²SCAN+U+rVV10 by independent particles, moved to HSE06's gap, without excitons, local fields, phonons or spin–orbit coupling", "program": "dft", "known_error": "We have no test on magnets, and in our tests on 54 other crystals with direct gaps over 1.2 eV, it missed the refractive index measured below the gap by 3% on average."}, "notes": ["HSE06 can hold up moments and open a false gap in a compound that is really a metal, as many with one d electron or a mixed valence are.", "The onsets share the error of HSE06's gap. In our tests on 44 magnetic insulators of 3d metals, HSE06 missed the measured gap, mostly an edge of absorption, by 0.7 eV on average, and was usually too wide.", "The remaining notes are on the crystal's structure and ground state.", "The crystal's structure is within 0.1 Å of space group P312.", "r²SCAN+U+rVV10 can choose the wrong magnetic order, or give one to a crystal that really has none.", "With a U, an order of the d orbitals can distort a crystal far more than it really does."], "caution": "Some of these results are doubtful; see the notes after them.", "values": {"refractive_index_at_long_wavelengths": 2.18, "electronic_permittivity": 4.74, "refractive_index_at_589_nm": 2.91, "refractive_index_at_589_nm_by_polarisation": {"at 14° from c": 2.35, "at 14° from a": 3.06, "along b": 3.27}, "birefringence_at_long_wavelengths": 0.215, "birefringence_at_589_nm": 0.922, "abbe_number": null, "onset_of_direct_absorption_at_1_per_μm_eV": 1.56, "onset_above_band_gap_eV": 0.2, "onset_of_direct_absorption_at_10_per_μm_eV": 1.96, "direct_absorption_at_589_nm_per_μm": 20, "efficiency_of_an_ideal_solar_cell_0.5_μm_thick_by_direct_absorption_percent": 28.8}, "structure": {"cell": {"a": 6.34, "b": 11.058, "c": 6.79, "beta": 90.18}, "sites": [["K", "2a", 0, 0, 0], ["Ag", "2b", 0, 0.6658, 0.5], ["Co", "2b", 0, 0.3327, 0.5], ["Cl", "4c", 0.1258, 0.496, 0.7111], ["Cl", "4c", 0.177, 0.1857, 0.7078], ["Cl", "4c", 0.1878, 0.8181, 0.7085]], "relaxed_in": "r²SCAN+U+rVV10 (U = 2.3 eV on Co)", "starting_structure": "a calculated one from the Alexandria database"}, "ground_state": {"method": "r²SCAN+U+rVV10", "program": "dft", "energy_above_hull_meV_per_atom": 77, "magnetic_order": "antiferromagnetic", "kind_of_order_is_decided_in_this_method": false}, "notes_on_the_results": {"notes": ["Every transition is moved up by 0.79 eV, which makes the least direct gap 1.36 eV, as in HSE06. That is also its band gap.", "The transition across r²SCAN+U+rVV10's least direct gap is forbidden or nearly so: its Kane energy 2|p|²/m is under 0.01 eV. No transition at that point up to 3.0 eV higher has a mean Kane energy of 1 eV.", "Some polarisation reaches 1 per μm at 1.44 eV, and at 1.57 eV all of them do, a spread of 0.12 eV. The first polarisation lies along c and the last at 12° from b, 82° apart. In between, the strongest absorption falls back to 1.0 per μm, at 1.52 eV.", "Up to 8 eV, the mean ε₂, smoothed by 0.1 eV, has 5 peaks, of which the lowest in energy and the most prominent are 6.2 at 2.2 eV, 5.6 at 2.6 eV, 2.7 at 4.1 eV and 1.0 at 6.8 eV.", "Light of 589 nm lies above the direct gap, so the index there is the real part of a complex one, which we haven't tested and which can change fast with the wavelength. The mean index doesn't rise from 656 nm to 486, where it is 2.75 and 2.28, so it has no Abbe number.", "Sunlight (AM1.5G) offers 34.4 mA/cm² above the band gap of 1.36 eV, of which a film 500 nm thick on a mirror, with no reflection at its front, absorbs 29.5. With only the radiative loss of a perfect absorber with that gap, a film's efficiency would be 28.8%. That is as uncertain as the absorption near the edge.", "The shift exceeds the gap that it corrects, so the strength of the absorption near the edge is uncertain. Where that absorption is strong, the index is uncertain too, even at long wavelengths. In a magnet one shift for all transitions is crude, and those within an ion's own shell, which colour many such crystals, are missing.", "The remaining notes are on the crystal's structure and ground state.", "The crystal's relaxation began in space group P312 with 9 atoms in the primitive cell, and didn't keep that symmetry.", "The magnetic order is undecided, since the lowest states are too close to rank with confidence.", "The crystal has moments on Ag, which has no U, and in our tests on such compounds the gap in r²SCAN+U+rVV10 was typically a third of HSE06's."]}, "run_times": {"this_property": ["HSE06 single point with band energies (18 atoms, 24 k-points, bands at 8 k-points, spin-polarised): 61 s on 32 vCPUs (AMD EPYC).", "r²SCAN+U+rVV10 single point with independent-particle optics (18 atoms, 96 k-points, 183 bands, k·p interpolation between the k-points, spin-polarised): 1.8 min on 16 vCPUs (AMD EPYC).", "r²SCAN+U+rVV10 single point with independent-particle optics (18 atoms, 96 k-points, 1 k-point for the optics, 38 empty bands, spin-polarised): 96 s on 16 vCPUs (AMD EPYC).", "Together these used 86 vCPU-minutes."]}}